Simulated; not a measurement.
{"title": "On bare β-Ga₂O₃(010), one Ga atom takes 3 tfac", "sort": "removal by an acid", "process": "A model of a step in thermal atomic layer etching. Materials and reagents are varied systematically, so this pair needn't be a known or workable etch.", "surface": "bare β-Ga₂O₃(010). The reacting atom is one of the top Ga atoms, chosen for its low coordination. It starts with 3 O as neighbours.", "notation": "Each energy is that of its equation's right side less the left, so it's negative where energy is released. What isn't in square brackets is a gas. tfac is trifluoroacetylacetonate.", "series": [{"series": "On oxides, a metal atom takes 3 tfac", "what_changes": "the surface", "here": "bare β-Ga₂O₃(010)"}, {"series": "On bare β-Ga₂O₃(010), one Ga atom takes 3 of an anionic ligand", "what_changes": "the ligand", "here": "tfac"}, {"series": "On bare β-Ga₂O₃(010), one Ga atom takes one tfac after another", "what_changes": "their number", "here": 3}, {"series": "On oxides, a metal atom takes as many tfac as its valence", "what_changes": "the surface", "here": "bare β-Ga₂O₃(010)"}], "method": {"slab": "The slab was cut from the bulk crystal, with 6 planes, of which the lowest 2 are held. Its back is bare and relaxed. For this record DFT relaxed all but the 40 held atoms of the slab's 120 (Ga₄₈O₇₂), in a periodic cell of 11.59 by 12.21 Å at 104° (1.37 nm²) that is 27.5 Å high.", "dft": "Plane-wave PAW DFT in our DFT code, with a cutoff of 570 eV (around which the plane waves fade out), the Γ point alone, Gaussian smearing of 0.02 eV and a dipole correction. Each gas is one molecule in a box, at the same cutoff. Structures were converged on r²SCAN+rVV10's own forces, to 0.03 eV/Å unless a doubt says otherwise, by our optimiser, in which a learned potential only chooses the next point. Each energy is then a single point with a search for lower electronic states, magnetic ones included. The values in HSE06-D3(BJ), rev-vdW-DF2, RPBE and ωB97M-V are such single points on r²SCAN+rVV10's structures, and not those methods' own minima or saddles. RPBE has no dispersion term, so can put a state that dispersion binds, as it does a large adsorbed molecule, far too high.", "search": "Each changed surface was searched with the potential PET-MAD-S 1.6, learned from r²SCAN without spin, with D3(BJ) added, in 528 to 720 relaxations from random starts, short hot dynamics, ligands placed anew, hops of anions and hops of protons. Only forms in which every ligand is whole and bonded to the reacting atom, and no other metal atom has moved by over 1.6 Å, were counted. Those counts include a deeper search, from new starts and with more moves of anions, for the surface with 2 tfac on its Ga atom and 2 H on its O atoms, the surface with 3 tfac on its Ga atom and 3 H on its O atoms and the surface without its Ga atom and with 3 H in its place. The vacancy was also searched without the limit on moves, which gained 0.1 eV at most. Molecules' shapes and spins were searched with the learned potential OrbMol-v2. DFT relaxed the lowest one or few of each, and its own lowest is given. A lower form may exist.", "crystal": "The bulk crystal is Ga₂O₃ in the space group C2/m, relaxed in r²SCAN+rVV10, with a 7×7×4 mesh of k-points."}, "known_errors": ["This sort missed our check against whether acetylacetone etches oxide powders continuously, a little or not at all, which tests only an order. Over 9 cases, the energy of an atom's whole removal from one flat face in r²SCAN+rVV10 put 7 of 20 like pairs (35%) in the measured order, where the mark was 75% and chance gives 50%. So these energies alone don't tell which oxides an acid etches. No other acid was tested. Split afterwards, 4 of 6 pairs of one valence were right, but only 3 of the other 14. The likely reason is that these energies lack the entropy of the gas that is used up, and so favour a metal that takes more ligands.", "A search with twice the effort and another seed led DFT to a form of one of the changed surfaces over 0.1 eV lower in 11 of 46 repeated cases (by up to 1.33 eV). Those repeats were made without any deeper search. On halides, slabs with 1.5 to 2.1 times the atoms changed 12 cases' energies by 0.076 eV on average (2.1% of their mean size), and by at most 0.22. VASP, on the same structures and where it found the same total moments, changed 26 cases' energies by 0.035 eV on average (1.3% of their mean size), and by at most 0.18. A finer k-mesh changed 24 cases' energies by 0.007 eV on average (0.2% of their mean size), and by at most 0.08.", "With two or more ligands on the atom, one search alone can miss a far lower form. ", "Molecules and crystals passed our check of the changes between like cases, against measured or tabulated enthalpies, which include the vibrations that these energies lack. r²SCAN+rVV10's mean errors, with their shares of the enthalpies' mean size, were 0.17 eV (5%) for 19 sublimations of halides, 0.10 eV (9%) for 13 gaseous dimers and adducts, 0.31 eV (33%) for 9 gas reactions that each exchange two to four F for Cl (half of it from InF₃ alone) and 0.33 eV (35%) for 4 reactions that form gaseous acetylacetonates. In the first two groups its values mostly lie above the enthalpies. On r²SCAN+rVV10's structures the four shares were 4, 8, 50 and 52% in HSE06-D3(BJ); 11, 10, 39 and 46% in rev-vdW-DF2; 43, 42, 41 and 53% in RPBE; 4, 5, 35 and 24% in ωB97M-V.", "Energies are electronic ones, extrapolated to no smearing, with no zero-point, thermal or entropy terms and no spin–orbit coupling. They hold for this slab and coverage, and the slab's size wasn't varied for this case.", "These are differences between minima. No barrier was calculated, nor any decomposition of the ligands, and each gas is the one written molecule, though some would condense or form larger ones."], "doubts": ["Some of these results are doubtful; see the notes after them."], "values": [{"quantity": "energy to take up the last ligand from its acid", "definition": "[the surface with 2 tfac on its Ga atom and 2 H on its O atoms] + Htfac → [the surface with 3 tfac on its Ga atom and 3 H on its O atoms]", "eV": {"r²SCAN+rVV10": -2.32, "HSE06-D3(BJ)": -2.05, "rev-vdW-DF2": -1.73, "RPBE": 0.3, "ωB97M-V": -2.47}, "agreement": "The 4 methods with dispersion agree on the sign, and span 0.74 eV, or 32% of r²SCAN+rVV10's value. RPBE, without dispersion, has the opposite sign to r²SCAN+rVV10."}, {"quantity": "energy for the atom to leave with its ligands", "definition": "[the surface with 3 tfac on its Ga atom and 3 H on its O atoms] → [the surface without its Ga atom and with 3 H in its place] + Ga(tfac)₃", "eV": {"r²SCAN+rVV10": 4.25, "HSE06-D3(BJ)": 4.04, "rev-vdW-DF2": 3.31, "RPBE": -0.18, "ωB97M-V": 4.37}, "agreement": "The 4 methods with dispersion agree on the sign, and span 1.06 eV, or 25% of r²SCAN+rVV10's value. RPBE, without dispersion, has the opposite sign to r²SCAN+rVV10."}, {"quantity": "energy of the whole removal from this site", "definition": "[the starting surface] + 3 Htfac → [the surface without its Ga atom and with 3 H in its place] + Ga(tfac)₃", "eV": {"r²SCAN+rVV10": -4.19, "HSE06-D3(BJ)": -3.91, "rev-vdW-DF2": -3.62, "RPBE": -3.05, "ωB97M-V": -4.22}, "agreement": "The 4 methods with dispersion agree on the sign, and span 0.60 eV, or 14% of r²SCAN+rVV10's value. RPBE, without dispersion, has the same sign as r²SCAN+rVV10."}, {"quantity": "energy of the whole removal from the bulk crystal", "definition": "[one Ga atom's share of the bulk crystal] + 3 Htfac → Ga(tfac)₃ + 1.5 H₂O", "eV": {"r²SCAN+rVV10": -0.21, "HSE06-D3(BJ)": -0.04, "rev-vdW-DF2": -0.1, "RPBE": -0.13, "ωB97M-V": -0.29}, "agreement": "The 4 methods with dispersion agree on the sign, and span 0.25 eV, or 119% of r²SCAN+rVV10's value. RPBE, without dispersion, has the same sign as r²SCAN+rVV10."}], "notes": ["With 2 tfac, 1 of the surface's own O has changed site. That state's energy includes this, on which the methods can differ much.", "With 2 tfac, the Ga atom has moved 3.8 Å from its site, and is already partly removed.", "In the search for the surface with 3 tfac on its Ga atom and 3 H on its O atoms, the learned potential met a form 0.20 eV below its own lowest, in which a ligand was no longer bonded to the reacting atom, and which DFT didn't calculate. That form was passed over, so the state may be metastable.", "With 3 tfac, 1 of the surface's own O has changed site. That state's energy includes this, on which the methods can differ much.", "With 3 tfac, the Ga atom has moved 3.8 Å from its site, and is already partly removed.", "Around the vacancy, 1 of the surface's own O has changed site. That state's energy includes this, on which the methods can differ much."], "states": {"about": "All of these are r²SCAN+rVV10's, unless a key names another method. An atom's number is its place in the cell, and a bonded neighbour is any atom within about 1.3 times the sum of the covalent radii. A slab's gap and edges are those of the whole thin slab at its k-points, surface states and underside included, so they aren't the material's own. Where a molecule has no bound empty level, its LUMO is a state of its box. The dipole is the whole cell's, and is positive where its positive end is on top. Numbers differ from state to state. Positions are those of the reacting atom, its ligands and their bonded neighbours, or of the atoms around a vacancy, with the vacuum along +z.", "each": [{"state": "the starting surface", "formula": "Ga₄₈O₇₂", "bonded_neighbours_Å": {"Ga104": "O111 1.73, O116 1.79, O98 1.83"}, "bonds_that_tie_it_to_the_surface_Å": {"Ga104": [1.73, 1.79, 1.83]}, "bader_charges_e": {"Ga104": 1.85}, "gap_eV": {"r²SCAN+rVV10": 1.92, "HSE06-D3(BJ)": 3.11}, "band_edges_from_the_vacuum_eV": {"r²SCAN+rVV10": {"highest_filled": -6.41, "lowest_empty": -4.48}, "HSE06-D3(BJ)": {"highest_filled": -7.19, "lowest_empty": -4.08}}, "dipole_e_Å": 0.0, "positions_Å": "O98 4.44 11.78 12.22; Ga104 4.29 10.41 13.43; O111 2.68 9.92 13.80; O116 5.84 9.57 13.76"}, {"state": "the surface with 2 tfac on its Ga atom and 2 H on its O atoms", "formula": "Ga₄₈C₁₀H₁₀O₇₆F₆", "other_starts_relaxed_by_dft_lie_higher_by_eV": [0.12, 0.12, 0.52, 0.66, 0.75, 0.76], "bonded_neighbours_Å": {"Ga104": "O116 1.90, O112 1.91, O130 1.95, O135 1.97, O121 1.99, O144 2.17", "H149": "O118 1.04", "H150": "O98 0.98"}, "bonds_that_tie_it_to_the_surface_Å": {"Ga104": [1.9, 1.91]}, "ligands'_bonds_to_metal_atoms_Å": ["tfac: O121–Ga104 1.99, O130–Ga104 1.95", "tfac: O135–Ga104 1.97, O144–Ga102 1.99, O144–Ga104 2.17"], "rise_from_its_starting_place_Å": 1.86, "bader_charges_e": {"Ga104": 2.06, "O121": -1.23, "O130": -1.24, "O135": -1.2, "O144": -1.25, "sum over the ligands": -1.38}, "gap_eV": {"r²SCAN+rVV10": 1.99, "HSE06-D3(BJ)": 3.19}, "dipole_e_Å": 0.56}, {"state": "the surface with 3 tfac on its Ga atom and 3 H on its O atoms", "formula": "Ga₄₈C₁₅H₁₅O₇₈F₉", "other_starts_relaxed_by_dft_lie_higher_by_eV": [0.03, 0.03, 1.05, 1.06, 1.11, 1.12], "bonded_neighbours_Å": {"Ga104": "O116 1.90, O112 1.91, O152 1.95, O138 1.96, O123 1.98, O132 2.26", "H121": "O98 0.98", "H122": "O111 0.97", "H137": "O118 1.01"}, "bonds_that_tie_it_to_the_surface_Å": {"Ga104": [1.9, 1.91]}, "ligands'_bonds_to_metal_atoms_Å": ["tfac: O123–Ga104 1.98, O132–Ga102 1.98, O132–Ga104 2.26", "tfac: O138–Ga104 1.96, O147–Ga107 1.94", "tfac: O152–Ga104 1.95, O161–Ga108 1.94"], "rise_from_its_starting_place_Å": 1.82, "bader_charges_e": {"Ga104": 2.07, "O123": -1.21, "O132": -1.25, "O138": -1.25, "O147": -1.24, "O152": -1.24, "O161": -1.23, "sum over the ligands": -2.11}, "gap_eV": {"r²SCAN+rVV10": 2.03, "HSE06-D3(BJ)": 3.22}, "band_edges_from_the_vacuum_eV": {"r²SCAN+rVV10": {"highest_filled": -5.84, "lowest_empty": -3.82}, "HSE06-D3(BJ)": {"highest_filled": -6.67, "lowest_empty": -3.45}}, "dipole_e_Å": 0.44, "positions_Å": "O98 4.41 11.81 12.25; Ga102 7.21 13.08 13.67; Ga104 7.60 9.83 15.25; Ga107 11.48 7.74 13.49; Ga108 5.70 7.92 13.60; O111 11.47 11.97 14.88; O112 8.78 10.13 13.79; O116 6.29 9.71 13.88; O118 6.00 6.02 13.74; H121 5.35 11.70 12.51; H122 10.94 12.76 15.11; O123 9.15 10.15 16.44; C124 9.33 11.08 17.26; C125 10.42 10.75 18.29; F126 11.48 10.19 17.69; F127 10.86 11.83 18.96; F128 9.94 9.88 19.19; C129 8.68 12.30 17.34; C130 7.77 12.78 16.40; C131 7.24 14.17 16.53; O132 7.39 12.07 15.37; H133 8.94 12.96 18.16; H134 7.80 14.81 15.83; H135 7.38 14.55 17.54; H136 6.19 14.19 16.25; H137 6.97 5.90 13.98; O138 7.70 7.89 15.53; C139 8.10 7.20 16.53; C140 6.98 6.48 17.30; F141 7.46 5.67 18.27; F142 6.15 7.35 17.89; F143 6.26 5.71 16.47; C144 9.39 6.98 16.95; C145 10.55 7.31 16.21; C146 11.89 6.85 16.68; O147 10.46 7.97 15.13; H148 9.53 6.39 17.85; H149 11.83 6.28 17.61; H150 12.35 6.26 15.89; H151 12.51 7.73 16.85; O152 6.59 10.00 16.92; C153 5.41 10.16 17.37; C154 5.41 11.03 18.64; F155 6.41 10.69 19.45; F156 5.58 12.33 18.31; F157 4.26 10.95 19.33; C158 4.19 9.77 16.87; C159 4.01 8.95 15.73; C160 2.76 9.09 14.95; O161 4.88 8.12 15.35; H162 3.31 10.20 17.33; H163 3.05 9.59 14.01; H164 2.00 9.70 15.43; H165 2.38 8.09 14.71"}, {"state": "Htfac", "formula": "C₅H₅O₂F₃", "bonded_neighbours_Å": {"H1": "O11 1.02"}, "bader_charges_e": {"H1": 0.65, "O11": -1.19}}, {"state": "the surface without its Ga atom and with 3 H in its place", "formula": "Ga₄₇H₃O₇₂", "other_starts_relaxed_by_dft_lie_higher_by_eV": [0.09, 0.23], "bonded_neighbours_Å": {"H120": "O98 0.98", "H121": "O110 0.97", "H122": "O115 0.97", "O98": "H120 0.98, Ga64 1.88, Ga88 1.96", "O115": "H122 0.97, Ga107 1.87, Ga86 2.17", "Ga85": "O99 1.89, O71 1.91, O93 1.95, O75 1.95, O114 1.97", "Ga88": "O109 1.82, O70 1.94, O98 1.96, O96 1.98, O113 2.21", "Ga86": "O111 1.84, O72 1.92, O94 2.00, O100 2.02, O115 2.17", "Ga101": "O109 1.77, O112 1.84, O99 1.89, O110 1.98", "O110": "H121 0.97, Ga103 1.92, Ga101 1.98", "Ga103": "O111 1.78, O97 1.87, O114 1.88, O110 1.92"}, "gap_eV": {"r²SCAN+rVV10": 1.98, "HSE06-D3(BJ)": 3.16}, "dipole_e_Å": 0.21, "positions_Å": "Ga85 4.27 -1.89 12.07; Ga86 -1.05 -1.86 12.46; Ga88 6.83 1.89 12.49; O98 7.34 0.01 12.24; Ga101 4.10 1.10 13.76; Ga103 1.73 -1.05 13.75; O110 2.80 0.09 14.86; O115 -2.55 -2.35 13.94; H120 8.28 -0.10 12.50; H121 2.26 0.84 15.15; H122 -1.97 -2.25 14.71"}, {"state": "Ga(tfac)₃", "formula": "GaC₁₅H₁₂O₆F₉", "bonded_neighbours_Å": {"Ga1": "O11 1.95, O2 1.95, O39 1.95, O25 1.96, O16 1.97, O30 1.97"}, "bader_charges_e": {"Ga1": 2.09, "O2": -1.21, "O11": -1.23, "O16": -1.21, "O25": -1.23, "O30": -1.21, "O39": -1.23}, "homo_lumo_gap_eV": {"r²SCAN+rVV10": 3.52, "HSE06-D3(BJ)": 4.36}, "positions_Å": "Ga1 10.61 10.02 10.01; O2 9.97 11.47 8.87; C3 10.69 12.07 8.02; C4 9.88 13.07 7.18; F5 10.62 13.71 6.27; F6 8.89 12.44 6.54; F7 9.33 14.00 7.98; C8 12.04 11.93 7.78; C9 12.86 11.05 8.51; C10 14.33 10.98 8.21; O11 12.45 10.28 9.43; H12 12.49 12.54 7.01; H13 14.57 9.97 7.88; H14 14.63 11.70 7.46; H15 14.88 11.15 9.14; O16 8.77 9.71 10.63; C17 8.12 8.66 10.36; C18 6.88 8.49 11.25; F19 6.15 7.42 10.93; F20 7.26 8.37 12.53; F21 6.09 9.57 11.16; C22 8.40 7.71 9.39; C23 9.50 7.80 8.52; C24 9.68 6.78 7.45; O25 10.37 8.72 8.57; H26 7.72 6.88 9.29; H27 8.86 6.07 7.40; H28 10.62 6.24 7.64; H29 9.80 7.28 6.49; O30 11.20 8.54 11.17; C31 11.12 8.59 12.43; C32 11.25 7.21 13.08; F33 11.24 7.26 14.42; F34 12.40 6.63 12.70; F35 10.24 6.42 12.69; C36 10.92 9.70 13.23; C37 10.81 11.01 12.71; C38 10.67 12.17 13.65; O39 10.82 11.29 11.48; H40 10.88 9.56 14.30; H41 10.81 11.89 14.69; H42 9.66 12.58 13.52; H43 11.37 12.95 13.36"}, {"state": "H₂O", "formula": "H₂O", "bonded_neighbours_Å": {"H1": "O2 0.96"}, "bader_charges_e": {"H1": 0.57, "O2": -1.14}}]}, "notes_on_the_results": {"doubts": ["In the surface with 2 tfac on its Ga atom and 2 H on its O atoms the ligands come within 2.6 Å of their periodic images, so its energy is that of a crowded layer.", "In the surface with 3 tfac on its Ga atom and 3 H on its O atoms the ligands come within 2.6 Å of their periodic images, so its energy is that of a crowded layer."]}, "run_times": ["r²SCAN+rVV10 relaxation in our DFT code, with the learned potential PET-MAD choosing the steps, 21 runs (120 to 165 atoms): 55 to 308 s each on 16 vCPUs (AMD EPYC, Intel Xeon).", "r²SCAN+rVV10 single point in our DFT code, with a search for lower electronic states, 21 runs (120 to 165 atoms): 66 to 294 s each on 16 vCPUs (AMD EPYC, AMD EPYC 9755, Intel Xeon).", "search for low forms with the learned potential PET-MAD and D3(BJ), 9 runs (122 to 165 atoms): 1,731 to 7,115 s each on 16 vCPUs (AMD EPYC, Intel Xeon).", "search for low forms with the learned potential PET-MAD and D3(BJ) (120 atoms): 2,287 s on 32 vCPUs (AMD EPYC).", "rev-vdW-DF2 single point in our DFT code, with a search for lower electronic states, 5 runs (120 to 165 atoms): 42 to 138 s each on 16 vCPUs (AMD EPYC, Intel Xeon).", "RPBE single point in our DFT code, with a search for lower electronic states, 5 runs (120 to 165 atoms): 30 to 125 s each on 16 vCPUs (AMD EPYC, Intel Xeon).", "HSE06-D3(BJ) single point in our DFT code, with a search for lower electronic states, 2 runs (120 to 122 atoms): 12 to 14 s each on one H200.", "ωB97M-V single point in our DFT code, with a search for lower electronic states, 2 runs (120 to 122 atoms): 27 to 41 s each on one H200.", "HSE06-D3(BJ) single point in our DFT code, with a search for lower electronic states (150 atoms): 391 s on 16 vCPUs (Intel Xeon).", "ωB97M-V single point in our DFT code, with a search for lower electronic states (150 atoms): 1,906 s on 16 vCPUs (Intel Xeon).", "HSE06-D3(BJ) single point in our DFT code, with a search for lower electronic states, 2 runs (122 to 165 atoms): 20 to 21 s each on one H100.", "ωB97M-V single point in our DFT code, with a search for lower electronic states, 2 runs (122 to 165 atoms): 35 to 42 s each on one H100.", "search for a molecule's low forms with the learned potential OrbMol-v2, 3 runs (3 to 43 atoms): 8 to 526 s each on 8 vCPUs (AMD EPYC).", "r²SCAN+rVV10 relaxation of a molecule in our DFT code, with the learned potential OrbMol-v2 choosing the steps, 3 runs (3 to 43 atoms): 14 to 97 s each on 16 vCPUs (AMD EPYC, Intel Xeon).", "r²SCAN+rVV10 single point of a molecule in our DFT code, with a search for lower electronic states, 2 runs (15 to 43 atoms): 43 to 104 s each on 16 vCPUs (AMD EPYC, Intel Xeon).", "rev-vdW-DF2 single point of a molecule in our DFT code, with a search for lower electronic states, 2 runs (15 to 43 atoms): 20 to 96 s each on 16 vCPUs (AMD EPYC, Intel Xeon).", "RPBE single point of a molecule in our DFT code, with a search for lower electronic states, 2 runs (15 to 43 atoms): 10 to 89 s each on 16 vCPUs (AMD EPYC, Intel Xeon).", "HSE06-D3(BJ) single point of a molecule in our DFT code, with a search for lower electronic states (15 atoms): 19 s on one H200.", "ωB97M-V single point of a molecule in our DFT code, with a search for lower electronic states (15 atoms): 22 s on one H200.", "HSE06-D3(BJ) single point of a molecule in our DFT code, with a search for lower electronic states (43 atoms): 212 s on 16 vCPUs (Intel Xeon).", "a run of our DFT code that needed more memory (43 atoms): 81 s on 16 vCPUs (AMD EPYC).", "ωB97M-V single point of a molecule in our DFT code, with a search for lower electronic states (43 atoms): 459 s on 32 vCPUs (AMD EPYC).", "r²SCAN+rVV10 single point of a molecule in our DFT code, with a search for lower electronic states (3 atoms): 32 s on 8 vCPUs (AMD EPYC).", "rev-vdW-DF2 single point of a molecule in our DFT code, with a search for lower electronic states (3 atoms): 18 s on 8 vCPUs (AMD EPYC).", "RPBE single point of a molecule in our DFT code, with a search for lower electronic states (3 atoms): 11 s on 8 vCPUs (AMD EPYC).", "HSE06-D3(BJ) single point of a molecule in our DFT code, with a search for lower electronic states (3 atoms): 20 s on 8 vCPUs (AMD EPYC).", "ωB97M-V single point of a molecule in our DFT code, with a search for lower electronic states (3 atoms): 66 s on 8 vCPUs (AMD EPYC).", "r²SCAN+rVV10 single point of the bulk crystal in our DFT code, with a search for lower electronic states (10 atoms): 12 s on 16 vCPUs (AMD EPYC).", "rev-vdW-DF2 single point of the bulk crystal in our DFT code, with a search for lower electronic states (10 atoms): 10 s on 16 vCPUs (AMD EPYC).", "RPBE single point of the bulk crystal in our DFT code, with a search for lower electronic states (10 atoms): 10 s on 16 vCPUs (AMD EPYC).", "HSE06-D3(BJ) single point of the bulk crystal in our DFT code, with a search for lower electronic states (10 atoms): 19 s on one H100.", "ωB97M-V single point of the bulk crystal in our DFT code, with a search for lower electronic states (10 atoms): 25 s on one H100."]}